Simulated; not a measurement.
{"material": "amorphous SiO₂/largely crystalline HfO₂ with an oxide layer of 75% Pb and 25% Sm", "family": "dipole layers between amorphous silica and largely crystalline hafnia", "design": {"dopant": "Pb", "codopant": "Sm", "share": 25}, "added_cations_1e14_per_cm2": {"Pb": 5.44, "Sm": 1.81}, "method": "Learned potentials made this structure. NEP89 quenched the two films, and PET-MAD relaxed them, and then, with every mass set to 25 u, melted the middle of the stack at 5000 K, held it at 3200 K for 4.5 ps, cooled it to 1400 K in 9 ps and then to 100 K, and relaxed it. r²SCAN in our DFT code at 500 eV (PAW, Γ point, dipole correction) then relaxed it for up to 12 steps, towards 0.12 eV/Å. Atoms tagged 0 stayed where the potentials put them, and those tagged 2 moved as one body. The undoped stacks' and crystalline oxides' values were calculated beforehand in our DFT code, with the same PAW files. A threshold shift is the vacuum step of a blank, which is the same stack with a layer of HfO₂, less this stack's. The learned potential is poor for open 4f shells, so it melted Y in place of Sm, and only the DFT relaxation tells the two apart. There Sm is trivalent, with its 4f electrons held in the core, so their levels are left out of the gap.", "check_against_measurements": "This method missed its check: for six elements, differences between mean shifts were 0.32 V off, where 0.25 was allowed and predicting no change gives 0.44. That supports a large change's direction, and not its size. The other quantities are unchecked. No measured shift was compared for Pb. No measured shift was compared for Sm.", "limits": "There is no silicon channel, gate metal or fixed charge, and the layer was put at the interface by hand. The potentials have no explicit long-range electrostatics. PET-MAD's energies favour large dipoles more than r²SCAN's do, so it probably exaggerates differences between layers. The slab's free faces can set its gap. The melt's height is fixed by an assumed volume for each oxide, which the added thickness mostly repeats.", "note": "This is one small glass. Its step scatters from glass to glass by 0.6 to 1.2 V, depending on the layer, so only the mean of many is a prediction. A state's shares are as our DFT code divides it among the atoms, and another division would give other shares.", "caution": "Some of these results are doubtful; see the notes after them.", "zero_of_the_shifts": "The blank only adds HfO₂ to HfO₂, which should shift nothing, yet its vacuum step lies 0.26 ± 0.05 V from that of the stack with no layer, for an unknown cause. So the zero of these shifts is unsure by about that much, and those from the blank were mostly more negative than the measured ones.", "threshold_shift_of_all_cells_V": {"mean": -0.701, "standard_error": 0.072, "cells": 126, "mean_from_the_stack_with_no_layer": -0.436}, "r2SCAN": {"vacuum_step_hafnia_less_silica_eV": -1.689, "slab_gap_eV": 3.666, "highest_filled_state_shares": {"Si": 0.01, "O": 0.73, "Hf": 0.02, "Sm": 0.01, "Pb": 0.23}, "lowest_empty_state_shares": {"Si": 0.01, "O": 0.39, "Hf": 0.04, "Sm": 0.02, "Pb": 0.54}, "threshold_shift_V": 0.296, "largest_force_left_eV_per_angstrom": 0.481, "dopants": {"Pb": {"effective_coordination_number": 3.42, "oxygen_bond_angstrom": 2.344, "share_of_its_oxygens_on_Si": 0.24, "share_of_its_oxygens_on_Hf": 0.71}, "Sm": {"effective_coordination_number": 4.83, "oxygen_bond_angstrom": 2.252, "share_of_its_oxygens_on_Si": 0.3, "share_of_its_oxygens_on_Hf": 0.6}}, "Si_O_Si_bridges": 45, "oxygens_on_one_Si": 6, "O_O_bonds": 0}, "structure_from_the_learned_potentials": {"cell_angstrom": [10.5, 10.5, 30.0], "elements": "Si O O O O O O O O O Si Si O Si O O O O O Si O O Si Si Si O O Si O O O O O Si Si Si Si O O O Si O Si O O Si O Si O O O O O O O Si Si O O Si O Si Si O O Si O O O O O Si Hf Hf O Hf Hf O O O Hf O Hf O O O O O O O O O O O Hf Hf O O O O O O O O O O O Hf O O O Hf O Hf Hf O Hf O O Hf O Hf Hf O O Hf O O Hf O O Hf Hf O Hf O O O Hf O Hf O O Hf Sm Pb Pb Pb O Pb O O O O O Sm O Pb O O Pb", "tags": "01001000000011111010000110011010001111010101011010101011001001100001111011121212221222222221112211222112122112121211121212221112211121211112122111111111111111111", "positions_angstrom": [[1.001, 0.464, 6.478], [1.087, 9.348, 10.02], [0.733, 9.462, 5.851], [10.414, 1.648, 6.136], [2.271, 7.835, 11.536], [9.079, 9.995, 8.815], [3.467, 5.588, 7.69], [7.79, 6.24, 5.49], [2.524, 7.428, 5.865], [0.857, 7.606, 7.803], [3.625, 1.691, 6.942], [9.263, 5.832, 6.073], [9.331, 2.573, 12.429], [6.386, 7.784, 11.242], [7.271, 1.036, 12.77], [7.081, 3.755, 12.379], [7.044, 6.415, 11.87], [1.061, 4.887, 8.04], [0.601, 0.84, 13.24], [0.24, 6.236, 8.433], [2.949, 3.075, 7.428], [9.174, 3.035, 8.169], [0.988, 7.881, 6.2], [0.719, 7.067, 11.498], [3.862, 4.097, 11.139], [4.939, 6.402, 5.542], [7.831, 2.153, 6.112], [0.221, 1.865, 12.036], [0.345, 6.419, 10.046], [4.55, 7.909, 7.622], [5.0, 0.929, 10.793], [6.599, 3.22, 8.169], [0.977, 0.293, 8.084], [2.572, 4.368, 8.302], [7.804, 2.319, 11.99], [0.087, 10.474, 9.395], [1.708, 4.464, 12.84], [7.419, 8.936, 10.659], [10.41, 6.859, 5.48], [5.486, 8.468, 12.372], [3.802, 6.824, 6.657], [7.799, 2.262, 10.342], [9.294, 2.764, 6.546], [7.84, 4.778, 9.98], [5.089, 1.95, 6.274], [6.839, 4.921, 11.275], [2.942, 4.05, 9.822], [7.906, 3.385, 9.147], [2.713, 0.082, 11.696], [3.947, 0.714, 8.175], [4.422, 0.8, 13.535], [9.305, 6.053, 7.697], [0.042, 1.136, 10.55], [6.349, 5.993, 7.652], [3.142, 5.061, 12.223], [3.955, 1.096, 12.026], [7.565, 9.588, 9.146], [6.233, 4.165, 5.715], [10.136, 8.104, 12.006], [6.339, 5.727, 6.045], [6.504, 0.295, 8.92], [4.873, 0.164, 9.372], [2.546, 9.277, 10.719], [2.498, 0.951, 6.03], [7.126, 8.416, 8.127], [6.422, 2.822, 6.583], [9.533, 4.225, 5.82], [0.833, 5.841, 12.609], [5.613, 7.213, 9.928], [3.773, 2.702, 11.971], [3.915, 9.352, 9.819], [5.906, 7.376, 8.357], [0.335, 5.755, 18.864], [8.927, 3.082, 20.208], [1.767, 4.172, 18.642], [8.83, 7.105, 24.091], [5.434, 8.471, 20.327], [1.827, 8.359, 22.507], [0.074, 9.625, 20.857], [1.83, 0.384, 22.702], [3.579, 9.771, 22.99], [5.329, 8.359, 22.509], [6.97, 5.62, 19.038], [0.082, 5.955, 24.515], [3.579, 3.148, 24.462], [8.83, 5.632, 22.705], [0.079, 8.395, 24.464], [5.328, 3.109, 22.505], [7.075, 3.147, 24.461], [7.079, 8.398, 24.466], [3.581, 0.708, 24.515], [1.674, 9.249, 18.781], [4.878, 6.864, 19.19], [2.927, 1.615, 16.271], [3.58, 4.52, 22.99], [0.079, 9.77, 22.993], [3.317, 8.8, 16.678], [5.351, 9.366, 18.5], [0.08, 3.147, 24.46], [7.078, 0.708, 24.52], [1.83, 3.11, 22.506], [7.051, 9.605, 20.897], [0.151, 4.387, 20.735], [3.58, 5.957, 24.518], [3.582, 9.219, 20.823], [8.828, 8.359, 22.509], [5.331, 0.384, 22.701], [0.086, 0.424, 19.1], [5.399, 4.328, 18.716], [5.328, 5.634, 22.702], [1.874, 6.462, 17.532], [7.079, 9.77, 22.995], [0.429, 10.313, 16.928], [1.831, 7.104, 24.089], [5.412, 3.024, 20.306], [7.075, 4.39, 20.814], [5.135, 7.849, 17.029], [8.828, 0.383, 22.706], [7.018, 6.934, 17.482], [5.33, 1.855, 24.089], [8.852, 9.613, 18.8], [8.829, 1.856, 24.09], [5.329, 7.105, 24.091], [7.078, 5.958, 24.515], [3.56, 3.918, 20.767], [1.7, 3.026, 20.334], [9.316, 1.909, 18.492], [0.08, 0.708, 24.516], [1.83, 1.857, 24.089], [5.986, 8.816, 15.521], [10.351, 7.153, 20.234], [1.744, 8.209, 20.465], [7.078, 4.521, 22.99], [10.487, 1.83, 20.683], [0.08, 4.521, 22.99], [4.777, 1.567, 19.164], [4.288, 6.058, 16.702], [8.862, 4.803, 18.833], [8.778, 8.451, 20.439], [1.832, 5.635, 22.699], [1.325, 8.345, 16.879], [3.575, 8.398, 24.461], [8.828, 3.109, 22.507], [3.468, 5.489, 18.483], [3.422, 0.27, 18.044], [9.975, 9.393, 13.703], [0.736, 1.77, 15.81], [7.085, 0.817, 18.322], [1.174, 8.28, 14.825], [3.031, 7.333, 14.05], [2.002, 4.055, 14.366], [7.222, 1.957, 20.191], [2.308, 6.416, 19.95], [1.894, 1.402, 19.123], [1.189, 3.192, 11.963], [6.106, 9.99, 13.712], [7.228, 7.156, 20.286], [3.972, 3.039, 14.998], [5.319, 4.62, 10.765], [10.1, 7.236, 17.505], [8.46, 8.454, 16.741]]}, "structure_after_r2SCAN": {"cell_angstrom": [10.5, 10.5, 30.0], "elements": "Si O O O O O O O O O Si Si O Si O O O O O Si O O Si Si Si O O Si O O O O O Si Si Si Si O O O Si O Si O O Si O Si O O O O O O O Si Si O O Si O Si Si O O Si O O O O O Si Hf Hf O Hf Hf O O O Hf O Hf O O O O O O O O O O O Hf Hf O O O O O O O O O O O Hf O O O Hf O Hf Hf O Hf O O Hf O Hf Hf O O Hf O O Hf O O Hf Hf O Hf O O O Hf O Hf O O Hf Sm Pb Pb Pb O Pb O O O O O Sm O Pb O O Pb", "tags": "01001000000011111010000110011010001111010101011010101011001001100001111011121212221222222221112211222112122112121211121212221112211121211112122111111111111111111", "positions_angstrom": [[1.001, 0.464, 6.478], [1.057, 9.346, 9.987], [0.733, 9.462, 5.851], [10.414, 1.648, 6.136], [2.272, 7.816, 11.414], [9.079, 9.995, 8.815], [3.467, 5.588, 7.69], [7.79, 6.24, 5.49], [2.524, 7.428, 5.865], [0.857, 7.606, 7.803], [3.625, 1.691, 6.942], [9.263, 5.832, 6.073], [9.348, 2.647, 12.416], [6.416, 7.807, 11.24], [7.228, 1.183, 12.826], [7.114, 3.849, 12.376], [7.123, 6.457, 11.837], [1.061, 4.887, 8.04], [0.601, 0.936, 13.244], [0.24, 6.236, 8.433], [2.949, 3.075, 7.428], [9.174, 3.035, 8.169], [0.988, 7.881, 6.2], [0.735, 7.125, 11.458], [3.878, 4.173, 11.112], [4.939, 6.402, 5.542], [7.831, 2.153, 6.112], [0.216, 1.912, 11.992], [0.293, 6.442, 10.034], [4.55, 7.909, 7.622], [4.999, 0.906, 10.81], [6.599, 3.22, 8.169], [0.977, 0.293, 8.084], [2.572, 4.368, 8.302], [7.808, 2.406, 11.997], [0.075, 10.478, 9.384], [1.691, 4.545, 12.733], [7.439, 8.966, 10.661], [10.41, 6.859, 5.48], [5.527, 8.452, 12.383], [3.802, 6.824, 6.657], [7.784, 2.288, 10.357], [9.294, 2.764, 6.546], [7.858, 4.794, 9.948], [5.089, 1.95, 6.274], [6.872, 4.978, 11.243], [2.954, 4.072, 9.81], [7.906, 3.385, 9.147], [2.643, 0.132, 11.581], [3.947, 0.714, 8.175], [4.233, 0.914, 13.499], [9.305, 6.053, 7.697], [0.016, 1.147, 10.539], [6.349, 5.993, 7.652], [3.13, 5.118, 12.174], [3.861, 1.144, 11.945], [7.565, 9.588, 9.146], [6.233, 4.165, 5.715], [10.168, 8.163, 12.01], [6.339, 5.727, 6.045], [6.504, 0.295, 8.92], [4.874, 0.158, 9.37], [2.527, 9.262, 10.667], [2.498, 0.951, 6.03], [7.126, 8.416, 8.127], [6.422, 2.822, 6.583], [9.533, 4.225, 5.82], [0.76, 5.865, 12.541], [5.634, 7.231, 9.931], [3.773, 2.754, 11.893], [3.927, 9.345, 9.807], [5.906, 7.376, 8.357], [-0.025, 6.356, 18.939], [8.548, 3.717, 20.25], [1.42, 4.77, 18.718], [8.455, 7.769, 24.125], [5.073, 9.077, 20.388], [1.451, 9.023, 22.541], [-0.326, 10.281, 20.88], [1.454, 1.049, 22.736], [3.204, 10.436, 23.025], [4.954, 9.024, 22.543], [6.606, 6.229, 19.094], [-0.293, 6.619, 24.549], [3.204, 3.812, 24.496], [8.454, 6.297, 22.739], [-0.296, 9.059, 24.498], [4.952, 3.773, 22.54], [6.7, 3.811, 24.495], [6.703, 9.062, 24.5], [3.205, 1.372, 24.549], [1.258, 9.906, 18.855], [4.52, 7.45, 19.253], [2.671, 1.908, 16.168], [3.204, 5.184, 23.025], [-0.296, 10.434, 23.027], [2.95, 9.222, 16.858], [5.069, 9.946, 18.568], [-0.296, 3.811, 24.494], [6.703, 1.372, 24.554], [1.454, 3.774, 22.54], [6.683, 10.233, 20.938], [-0.201, 5.015, 20.778], [3.205, 6.622, 24.552], [3.202, 9.84, 20.846], [8.453, 9.024, 22.543], [4.956, 1.048, 22.735], [-0.305, 1.068, 19.095], [5.043, 4.922, 18.769], [4.953, 6.298, 22.736], [1.496, 6.846, 17.321], [6.703, 10.434, 23.029], [0.042, 10.866, 16.952], [1.455, 7.769, 24.123], [5.038, 3.669, 20.384], [6.717, 5.036, 20.866], [4.814, 8.436, 17.139], [8.453, 1.047, 22.74], [6.704, 7.513, 17.546], [4.954, 2.519, 24.123], [8.428, 10.248, 18.807], [8.454, 2.52, 24.125], [4.953, 7.769, 24.125], [6.702, 6.623, 24.549], [3.18, 4.627, 20.8], [1.33, 3.631, 20.384], [8.888, 2.534, 18.538], [-0.296, 1.372, 24.55], [1.455, 2.521, 24.123], [5.765, 9.415, 15.743], [9.98, 7.762, 20.357], [1.322, 8.868, 20.513], [6.702, 5.185, 23.024], [10.101, 2.463, 20.716], [-0.295, 5.185, 23.024], [4.338, 2.184, 19.366], [4.006, 6.569, 16.772], [8.508, 5.419, 18.892], [8.408, 9.075, 20.466], [1.457, 6.299, 22.733], [0.936, 8.93, 16.969], [3.2, 9.063, 24.495], [8.453, 3.773, 22.541], [3.12, 6.043, 18.548], [3.073, 0.823, 18.139], [9.795, 9.524, 13.584], [0.529, 2.103, 15.515], [6.735, 1.468, 18.359], [0.684, 8.581, 15.032], [2.377, 6.801, 14.994], [1.948, 4.195, 14.3], [6.841, 2.595, 20.245], [1.877, 7.12, 19.805], [1.468, 2.06, 19.109], [1.201, 3.225, 11.908], [5.995, 10.095, 13.684], [6.87, 7.784, 20.323], [3.934, 2.996, 14.802], [5.344, 4.674, 10.755], [9.774, 7.878, 17.74], [8.153, 9.037, 16.756]]}, "notes_on_the_results": {"known_limit": "Where our DFT code holds a lanthanide's 4f shell in the core, it uses pslibrary's PAW files with an added f projector. That projector was set by agreement with VASP, so a repeat in VASP isn't wholly independent. "}, "run_times": ["melt and quench of 2 cells with the learned potential PET-MAD, 64 runs (161 atoms): 2,015 to 6,331 s each on 4 vCPUs (AMD EPYC, Intel Xeon).", "r²SCAN relaxation in our DFT code, 127 runs (161 atoms): 126 to 974 s each on 16 vCPUs (AMD EPYC, Intel Xeon).", "HSE06 single point in our DFT code, 4 runs (161 atoms): 677 to 1,255 s each on 16 vCPUs (AMD EPYC, Intel Xeon)."]}